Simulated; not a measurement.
{"formula": "Mn5B2As", "space_group": "I4/mcm", "property": "relaxed structure and formation energy", "method": {"name": "r²SCAN", "program": "dft", "known_error": "On magnetic metals in our tests, it missed measured formation enthalpies by 0.08 eV per atom and volumes by 2% on average. Its competing phases and elements may have used any of our builds. Put on one zero, their energies agreed within 0.13 meV per atom in nine of ten, but about one magnetic run in fifty ended in another state."}, "notes": ["A learned potential took the relaxation's first steps, and DFT finished it. No distortion of lower symmetry was looked for, except any that an order of spins or orbitals brings, so the crystal may be unstable against one.", "The hull is built from a list of measured and predicted phases of these elements, in the same method. Most of those were relaxed by a learned potential and then loosely by DFT, which in a few left the potential's cell as it was.", "In our tests the cohesive energies of 22 transition metals missed by 0.4 eV per atom on average, and a compound carries its elements' errors in proportion.", "The states at the Fermi level are averaged over about 0.1 eV.", "A label such as Mn1 counts that element's sites, in the structure's order.", "Our list of phases has no other structure of this formula, so none was compared.", "r²SCAN can give a metal moments that are too large, or that the real one lacks, and can choose the wrong order."], "structure": {"cell": {"a": 5.628, "c": 10.756}, "sites": [["Mn", "4c", 0, 0, 0], ["Mn", "16l", 0.1703, 0.6703, 0.1324], ["B", "8h", 0.3816, 0.8816, 0], ["As", "4a", 0, 0, 0.25]], "relaxed_in": "r²SCAN", "before_relaxation": {"source": "a guess, made by putting other elements into another crystal's structure, and relaxing or resizing it with learned potentials", "space_group": "I4/mcm", "cell": {"a": 5.692, "c": 10.707}, "sites": [["Mn", "4c", 0, 0, 0], ["Mn", "16l", 0.1737, 0.6737, 0.1313], ["B", "8h", 0.3844, 0.8844, 0], ["As", "4a", 0, 0, 0.25]]}}, "values": {"formation_energy_eV_per_atom": -0.293, "energy_above_hull_meV_per_atom": 79, "cohesive_energy_eV_per_atom": 4.22, "band_gap_eV": 0.0, "states_at_fermi_level_per_eV_per_atom": 0.61, "unenhanced_sommerfeld_coefficient_mJ_per_K2_per_mol_of_atoms": 1.43, "density_g_per_cm3": 7.24, "volume_Å3_per_atom": 10.64, "magnetic_order": "ferromagnetic", "kind_of_order_is_decided_in_this_method": true, "net_moment_μB_per_formula_unit": 11.11, "dimensions_of_bonding": 3, "is_polar": false, "nearest_neighbours_Å": {"B–B": 1.88, "Mn–B": 2.18, "Mn–As": 2.44}, "neighbours": {"Mn1": "4 B at 2.25 Å, 8 Mn at 2.53 Å and 2 As at 2.69 Å [MnB₄As₂ octahedron]", "Mn2": "3 B (2 at 2.18 and 1 at 2.20 Å), 2 As at 2.44 Å and 9 Mn at 2.53 to 2.95 Å", "B": "1 B at 1.88 Å and 8 Mn (4 at 2.18, 2 at 2.20 and 2 at 2.25 Å)", "As": "10 Mn (8 at 2.44 and 2 at 2.69 Å)"}, "lowest_mixture_of_other_formulas": [{"formula": "Mn3As", "space_group": "Cmcm", "share_of_atoms": 0.5, "formation_energy_eV_per_atom": -0.275, "structure_is_from": "the Materials Project"}, {"formula": "MnB", "space_group": "Pnma", "share_of_atoms": 0.5, "formation_energy_eV_per_atom": -0.468, "structure_is_from": "the Materials Project"}], "energy_above_that_mixture_meV_per_atom": 79}, "notes_on_the_results": {"notes": ["The formation energy is relative to antiferromagnetic δ-Mn (lower in r²SCAN than its usual form), α-rhombohedral B and black As (not its usual form).", "The relaxed crystal is itself among the listed phases, one built by analogy with a form of Mn₅B₂P."]}, "run_times": {"relaxation_and_ground_state": ["The learned potential PET-OMat, first guess at the structure, which DFT may not use (16 atoms): 9 s on 4 vCPUs (AMD EPYC).", "r²SCAN single point, 7 runs (16 atoms): from 7 s (245 k-points, light settings) to 30 s (245 k-points, spin-polarised, light settings) on 4 vCPUs (AMD EPYC), summing to 1.9 min.", "r²SCAN single point, 20 runs (spin-polarised): from 10 s (16 atoms, 245 k-points, light settings) to 46 s (16 atoms, 600 k-points) on 16 vCPUs, summing to 7.4 min.", "r²SCAN relaxation, 8 runs (spin-polarised): from 15 s (16 atoms, 245 k-points, 4 steps) to 78 s (32 atoms, 128 k-points, 7 steps) on 16 vCPUs, summing to 5.4 min.", "r²SCAN single point, with its SCF unconverged (16 atoms, 245 k-points, spin-polarised, light settings): 3.2 min on 4 vCPUs (AMD EPYC).", "r²SCAN single point (16 atoms, 245 k-points, spin-polarised, light settings): 2.1 min on 16 vCPUs (AMD EPYC).", "r²SCAN single point with band energies (16 atoms, 600 k-points, bands at 114 k-points, spin-polarised): 29 s on 16 vCPUs (AMD EPYC).", "Together these used 4.5 vCPU-hours."]}}